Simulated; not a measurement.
{"series": "Al(CH3CH(CH2)CH3)2* + TiI4* → Al(CH3CH(CH2)CH3)2I* + TiI3* (CH3CH(CH2)CH3 is isobutyl, C4H9), on the clean faces of conductors", "what_changes": "the face", "about": "These values are gathered from the members' own records, and the series may have further members that aren't given here. A pair of members is compared in the methods that have both. The methods disagree on it if two put it in opposite orders, each by more than any stated margin, and it's otherwise too close to tell if one is within that margin. Signs are counted likewise. A percentage is null where the mean size is within the margin. Agreement between methods doesn't show that they're right.", "quantities": [{"quantity": "the reaction's energy, in eV", "methods_and_checks": ["Plane-wave PAW DFT. rev-vdW-DF2 made the structures and vibrations, from starts that learned potentials proposed, and r²SCAN+rVV10, optB88-vdW and RPBE are single points on those structures. optB88-vdW is close kin to rev-vdW-DF2, so their agreement shows little, and RPBE has no dispersion, so it binds large fragments too weakly. A star marks what is adsorbed. Each fragment is alone in its cell on a clean face, where a film that grows is crowded and rough. Energies are electronic, with no zero-point energy unless they say so. Against 9 binding energies of H, O and small molecules on Ru, Rh and Ir, derived from measurements, the mean absolute error was 0.33 eV (29% of the mean size) in rev-vdW-DF2, 0.49 (43%) in r²SCAN+rVV10, 0.33 (29%) in optB88-vdW and 0.29 (25%) in RPBE. In rev-vdW-DF2, all of them were too strong. RPBE's error is mostly that of NH₃ and two alkanes, which it binds too weakly or not at all. In rev-vdW-DF2, 7 differences between them of over 0.2 eV (0.61 on average) were 25% off, and 100% had the right sign. So rev-vdW-DF2 missed our pass mark (0.2 eV and 25%, with differences under 50% off and 85% right in sign). Trends between faces are barely tested. No measured case had a halogen, a precursor or a large ligand, or was on Mo or a compound. In all 26 whole reactions that were checked against tabulated enthalpies (of metal halides, carbonyls and RuO₄), all four methods put the way from the gaseous precursor to the film too far uphill, by a mean 1.6 to 1.9 eV a molecule (47% to 57% of the mean size). Their spread doesn't show this error, and how it's shared among the steps is unknown."], "members": [{"member": "Al₃Ti(110)", "note": "TiI4* has a moment in r²SCAN+rVV10 that differs from rev-vdW-DF2's by over 2 μB, so that energy may include the slab's own magnetism.", "rev-vdW-DF2": 0.05, "r²SCAN+rVV10": 0.05, "optB88-vdW": 0.1, "RPBE": 0.14}, {"member": "γ-TiAl(110)", "note": "TiI4* is taken as it lands from the gas, with no full bond from its Ti to the slab. A form with one may be much lower, and may be the one in which it lands on another face. TiI4* has a moment, but r²SCAN+rVV10 would make the whole slab a magnet. So that method ran without spin, and its energy includes rev-vdW-DF2's change with spin, of -0.06 eV. TiI4* has a moment in RPBE that differs from rev-vdW-DF2's by over 2 μB, so that energy may include the slab's own magnetism. ", "rev-vdW-DF2": -1.41, "r²SCAN+rVV10": -1.57, "optB88-vdW": -1.28, "RPBE": -0.91}], "agreement": {"margin": 0.05, "all methods but RPBE": {"on_each_member's_sign": {"agree": 1, "disagree": 0, "too_close_to_tell": 1}, "on_each_pair's_order": {"agree": 1, "disagree": 0}}, "all methods": {"on_each_member's_sign": {"agree": 1, "disagree": 0, "too_close_to_tell": 1}, "on_each_pair's_order": {"agree": 1, "disagree": 0}}, "r²SCAN+rVV10 against rev-vdW-DF2": {"on_each_member's_sign": {"agree": 1, "disagree": 0, "too_close_to_tell": 1}, "on_each_pair's_order": {"agree": 1, "disagree": 0}, "mean_difference": -0.08, "mean_absolute_difference_as_percent_of_the_mean_size": 11.0, "mean_absolute_difference_in_changes_between_members_as_percent_of_their_mean_size": 11.0}, "optB88-vdW against rev-vdW-DF2": {"on_each_member's_sign": {"agree": 1, "disagree": 0, "too_close_to_tell": 1}, "on_each_pair's_order": {"agree": 1, "disagree": 0}, "mean_difference": 0.09, "mean_absolute_difference_as_percent_of_the_mean_size": 12.3, "mean_absolute_difference_in_changes_between_members_as_percent_of_their_mean_size": 5.5}, "RPBE against rev-vdW-DF2": {"on_each_member's_sign": {"agree": 1, "disagree": 0, "too_close_to_tell": 1}, "on_each_pair's_order": {"agree": 1, "disagree": 0}, "mean_difference": 0.295, "mean_absolute_difference_as_percent_of_the_mean_size": 40.4, "mean_absolute_difference_in_changes_between_members_as_percent_of_their_mean_size": 28.1}}}, {"quantity": "the barrier, as the rise from the reactants to the highest of them, the top and the products, in eV", "methods_and_checks": ["Plane-wave PAW DFT. rev-vdW-DF2 made the structures and vibrations, from starts that learned potentials proposed, and r²SCAN+rVV10, optB88-vdW and RPBE are single points on those structures. optB88-vdW is close kin to rev-vdW-DF2, so their agreement shows little, and RPBE has no dispersion, so it binds large fragments too weakly. A star marks what is adsorbed. Each fragment is alone in its cell on a clean face, where a film that grows is crowded and rough. Energies are electronic, with no zero-point energy unless they say so. Against 15 barriers of small molecules on Ru, Rh, Ir and NiAl, derived from measurements (three are those of functionals that match molecular beams, one of them RPBE), the mean absolute error was 0.41 eV (46% of the mean size) in rev-vdW-DF2, 0.50 (55%) in r²SCAN+rVV10, 0.35 (39%) in optB88-vdW and 0.16 (18%) in RPBE. On average rev-vdW-DF2 put the 7 from the gas 0.56 eV (77%) too low, the 5 splittings on the surface 0.29 eV (31%) too low and the 3 recombinations 0.28 eV (22%) too high. In rev-vdW-DF2, 29 differences between them of over 0.2 eV (0.87 on average) were 58% off, and 86% had the right sign. So rev-vdW-DF2 missed our pass mark (0.2 eV and 25%, with differences under 50% off and 85% right in sign). RPBE met it. Trends between faces are barely tested. No measured case had a halogen, a precursor or a large ligand, or was on Mo or a silicide. In all 26 whole reactions that were checked against tabulated enthalpies (of metal halides, carbonyls and RuO₄), all four methods put the way from the gaseous precursor to the film too far uphill, by a mean 1.6 to 1.9 eV a molecule (47% to 57% of the mean size). Their spread doesn't show this error, and how it's shared among the steps is unknown."], "members": [{"member": "Al₃Ti(110)", "note": "TiI4* has a moment in r²SCAN+rVV10 that differs from rev-vdW-DF2's by over 2 μB, so that energy may include the slab's own magnetism. The top has a moment in r²SCAN+rVV10 that differs from rev-vdW-DF2's by over 2 μB, so that energy may include the slab's own magnetism.", "r²SCAN+rVV10": 0.67, "optB88-vdW": 0.6, "RPBE": 0.87}, {"member": "γ-TiAl(110)", "note": "In DFT a rough band between a minimum of the reactants and one of the products showed no saddle above both, so the top is the highest minimum on it. TiI4* is taken as it lands from the gas, with no full bond from its Ti to the slab. A form with one may be much lower, and may be the one in which it lands on another face. TiI4* has a moment, but r²SCAN+rVV10 would make the whole slab a magnet. So that method ran without spin, and its energy includes rev-vdW-DF2's change with spin, of -0.06 eV. TiI4* has a moment in RPBE that differs from rev-vdW-DF2's by over 2 μB, so that energy may include the slab's own magnetism. The top has a moment, but r²SCAN+rVV10 would make the whole slab a magnet. So that method ran without spin, and its energy includes rev-vdW-DF2's change with spin, of -0.01 eV. The top has a moment in RPBE that differs from rev-vdW-DF2's by over 2 μB, so that energy may include the slab's own magnetism. The top had the program's warning on its electronic state: unconfirmed state. The minimum just before the top, with the reactants side by side, lies 1.63 eV below them apart, so the barrier from there is that much higher.", "rev-vdW-DF2": 0.0, "r²SCAN+rVV10": 0.0, "optB88-vdW": 0.0, "RPBE": 0.0}]}]}